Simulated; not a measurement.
{"formula": "AlAs", "space_group": "F-43m", "property": "infrared spectrum", "method": {"name": "r²SCAN, from the harmonic vibrations at Γ and the Born charges", "program": "dft", "known_error": "In our tests of r²SCAN on 200 measured infrared and Raman lines of 41 crystals, half of the frequencies were within 1.6% and nine in ten within 7%, soft ones worst, but no intensity was compared with a measurement."}, "notes": ["By symmetry, the optical modes are T2, seen in both Raman and infrared spectra.", "The lines are at their harmonic, transverse frequencies. Stability away from Γ wasn't calculated. Intensities are areas, averaged over directions and for a mole of the formula as it's written. A relative one has the largest as 100. Only the main shares of the kinetic energy are given.", "The remaining notes are on the crystal's structure and ground state.", "The gap in r²SCAN is typically 20 to 30% too narrow, by our tests."], "structure": {"cell": {"a": 5.678}, "sites": [["Al", "4a", 0, 0, 0], ["As", "4c", 0.25, 0.25, 0.25]], "relaxed_in": "r²SCAN", "starting_structure": "a measured one from the Crystallography Open Database"}, "values": {"infrared_active_lines": 1, "strongest_line_cm-1": 358, "its_intensity_km_per_mol": 695, "total_intensity_km_per_mol": 695, "highest_polar_longitudinal_frequency_cm-1": 399, "lines": [{"frequency_cm-1": 358, "symmetry": "T2", "relative_intensity": 100, "raman_active": true, "kinetic_energy": "Al 74%, As 26%"}]}, "measured": ["The measured highest Raman-active phonon that isn't an LO mode is 361 cm⁻¹, by Raman scattering, on a film (Lin et al., Solid State Communications, 1998).", "A measured frequency includes anharmonicity, which a harmonic one leaves out, and a mode that the measurement doesn't see can lie higher.", "Measured: zone-centre LO phonon 12.1 THz (cubic).", "Measured: zone-centre LO phonon 404 cm⁻¹ (298 K, approximate value, Raman scattering)."], "ground_state": {"method": "r²SCAN", "program": "dft", "energy_above_hull_meV_per_atom": 0, "magnetic_order": "none"}, "notes_on_the_results": {"notes": ["The measured lines, matched by symmetry and order, are as quoted by Zhao et al. (PMC9812983).", "The Born charges, as means over directions and each element's atoms, are 2.17 for Al and −2.17 for As. A flat surface's strongest phonon polariton, at which the permittivity is −1, lies at 394 cm⁻¹."]}, "run_times": {"this_property": ["r²SCAN DFPT Γ-point phonons, permittivity and Born charges with their ground state (2 atoms, 7×7×7 k-mesh, 8×8×8 k-mesh for the field's response in a reduced basis): 24 s on 4 vCPUs (Intel Xeon)."]}}